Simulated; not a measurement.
{"formula": "MnTe", "space_group": "P6_3/mmc", "property": "effective masses", "method": {"name": "r²SCAN without spin–orbit coupling or phonons, as the bare bands' conductivity masses, averaged over each edge's carriers at 300 K", "program": "The DFT code and BoltzTraP2 26.3.1", "known_error": "We have no test on magnets, whose masses depend strongly on the functional."}, "notes": ["A carrier's mass is the harmonic mean over directions.", "The distance to the next band is the least at one k-point, among the states within 0.1 eV of the edge.", "Spin–orbit coupling on its heavy atoms can change the masses markedly.", "Spin–orbit coupling splits a degenerate valence top, and can make the holes' density-of-states mass lighter.", "The moments are held in their order, which a real crystal may have lost at 300 K. Another order, even of nearly the same energy, can halve or double a heavy mass.", "Coordinates of k are in the reciprocal axes of the conventional cell.", "The remaining notes are on the crystal's structure and ground state.", "A real form can lie above another if it is made at high pressure or temperature. DFT can also misrank two forms, as r²SCAN puts rutile above anatase, and hcp Co above bcc.", "With spin–orbit coupling a gap in r²SCAN is usually too narrow, so it needn't be nearer the real one than the gap without.", "r²SCAN can choose the wrong magnetic order, or give one to a crystal that really has none."], "caution": "Some of these results are doubtful; see the notes after them.", "values": {"electron_mass_mₑ": 0.8, "electron_masses_by_direction_mₑ": {"in the ab plane": 0.6, "along c": 2.4}, "electron_density_of_states_mass_mₑ": 3.8, "effective_density_of_conduction_states_at_300_K_per_cm3": 1.9e+20, "conduction_bottom_at": "near k = (0.47, 0, 0.36)", "distance_to_the_next_conduction_band_of_its_spin_eV": 0.77, "hole_mass_mₑ": 0.28, "hole_masses_by_direction_mₑ": {"in the ab plane": 0.22, "along c": 0.67}, "hole_density_of_states_mass_mₑ": 0.67, "effective_density_of_valence_states_at_300_K_per_cm3": 1.4e+19, "valence_top_at": "A", "distance_to_the_next_valence_band_of_its_spin_eV": 0.0}, "measured": ["Measured: hole mass 0.3 m_e (hexagonal, single crystal, 6e+18 carriers per cm³, 100 K, p-type, from thermopower and resistivity).", "Measured: hole mass 0.25 m_e (hexagonal, in the basal plane).", "Measured: hole mass 1 m_e (hexagonal, along c, 80 K, p-type, low resistivity, infrared reflectance).", "Measured: hole mass 0.47 m_e (hexagonal, 5e+19 carriers per cm³, 77 to 240 K, p-type, from thermopower).", "Measured: hole mass 0.35 m_e (hexagonal, single crystal, 2.5e+17 carriers per cm³, 100 K, p-type, from thermopower and resistivity).", "Measured: hole mass 0.25 m_e (hexagonal, in the basal plane, 80 K, p-type, low resistivity, infrared reflectance)."], "structure": {"cell": {"a": 4.133, "c": 6.616}, "sites": [["Mn", "2a", 0, 0, 0], ["Te", "2c", "1/3", "2/3", 0.25]], "relaxed_in": "r²SCAN", "starting_structure": "a calculated one from the Materials Project"}, "ground_state": {"method": "r²SCAN", "program": "dft", "energy_above_hull_meV_per_atom": 48, "magnetic_order": "antiferromagnetic"}, "notes_on_the_results": {"notes": ["Two bands of one spin meet at the valence top, to within 5 meV.", "HSE06 puts the conduction bottom near k = (0.34, 0.33, 0), so the electrons' masses may differ from these.", "The remaining notes are on the crystal's structure and ground state.", "The crystal's relaxation began in space group Pnma with 8 atoms in the primitive cell, and ended within 0.03 Å of the higher symmetry of space group P6_3/mmc.", "The crystal lies 48 meV per atom above another structure of this formula, one from our own calculations in space group P4/nmm.", "Without a U, the gap in r²SCAN of a compound with moments on an open d shell can be several times too narrow."]}, "run_times": {"this_property": ["r²SCAN single point with band energies, 5 runs (4 atoms, 384 k-points, spin-polarised): from 7 s (bands at 264 k-points) to 11 s (bands at 320 k-points) on 16 vCPUs, summing to 47 s.", "r²SCAN single point with band energies (4 atoms, 384 k-points, bands at 1 k-point, spin-polarised): 19 s on 4 vCPUs (Intel Xeon).", "BoltzTraP2, band interpolation and Boltzmann transport (4 atoms, 6 bands, 688 irreducible k-points): 15 s on 4 vCPUs (AMD EPYC).", "Together these used 15 vCPU-minutes."]}}